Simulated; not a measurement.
{"formula": "Mg3Se2S", "space_group": "Cc", "property": "point defect", "of": {"defect": "Li on Mg's site", "site": ["Mg", "4a", 0.0176, 0.4162, 0.0138]}, "method": {"name": "HSE06 supercell at one k-point, with the atoms held where r²SCAN+rVV10 left them after a search in PBEsol, and corrected for its size", "program": "VASP 6.6.1, with our DFT code for the band gap and the permittivities, and pydefect 0.10.1 for the correction", "known_error": "Only two deep acceptors' levels were checked, which were 0.06 and 0.13 eV deeper than measured; it binds localised holes less deeply than our study in r²SCAN, by up to 2 eV in the widest gaps."}, "notes": ["Only the nearest neighbours are listed, so longer bonds may be left out.", "The remaining notes are on the crystal's structure and ground state.", "The gap in r²SCAN+rVV10 is typically 20 to 30% too narrow, by our tests."], "caution": "Some of these results are doubtful; see the notes after them.", "structure": {"cell": {"a": 7.143, "b": 12.379, "c": 7.138, "beta": 109.4}, "sites": [["Mg", "4a", 0, 0.0774, 0], ["Mg", "4a", 0.0032, 0.2436, 0.5133], ["Mg", "4a", 0.0176, 0.4162, 0.0138], ["Se", "4a", 0.3811, 0.0839, 0.1337], ["Se", "4a", 0.3824, 0.2525, 0.6336], ["S", "4a", 0.3818, 0.4186, 0.1342]], "relaxed_in": "r²SCAN+rVV10", "starting_structure": "a calculated one from the Alexandria database"}, "values": {"host_band_gap_eV": 3.85, "stable_charges": [0, -1], "further_charges_may_be_stable": true, "transition_levels": [{"charges": "0/-1", "above_valence_band_eV": 0.75, "below_conduction_band_eV": 3.1}]}, "ground_state": {"method": "r²SCAN+rVV10", "program": "our DFT code", "energy_above_hull_meV_per_atom": 39, "magnetic_order": "none"}, "notes_on_the_results": {"notes": ["Charges from +3 to −1 were calculated, in a supercell of 48 atoms whose images lie 10.9 Å apart. There, at one mean-value k-point, away from Γ, VASP relaxed 19 defect structures with PBEsol, and then, with r²SCAN+rVV10, the best at each charge that the defect held. A relaxation stops, often at its first step in the second functional, once it is predicted to gain under 4 meV more in the first or 8 meV in the second, and that gain is counted. One that runs out of steps may have up to 50 meV left. The size correction (after Kumagai and Oba) uses a static permittivity of 6.5. Of three sites it is on the one that is lowest at a charge of −1, by 0.00 and 0.01 eV in PBEsol. Its other charges were started only there, and on another site its levels may differ.", "VASP then ran HSE06 on three of the defect's structures and on the perfect cell, with the atoms held. Those are the states that were stable in r²SCAN or might become so, and the hybrid hasn't tested any other charge. The valence-band top is the perfect cell's highest level, moved by r²SCAN's step from its k-point to the true top, and the gap of 3.8 eV is HSE06's by our DFT code.", "As the Fermi level rises through the gap, the defect's charge goes from 0 to −1. (0/−1) lies 0.75 eV above the valence-band top and 3.10 eV below the conduction-band bottom. No positive state was found to be stable in the gap (but no starting structure put a second hole into the first one's distortion).", "Counting from the valence-band top, the study from r²SCAN+rVV10's energies, in the same gap, has (0/−1) at 1.33 eV. That study's energy at a charge of 0 isn't plain r²SCAN's, whose self-interaction tends to spread a carrier. The trapped hole's energy is taken from its orbital, as calculated in the same structure without that carrier.", "At a charge of −1, it has 1 S at 2.42 Å and 3 Se at 2.51 to 2.54 Å, where Mg had 1 S at 2.45 Å and 3 Se at 2.56 Å. At a charge of 0, with one unpaired electron and 67% of the atoms' spin on one Se, it has 1 S at 2.34 Å and 2 Se at 2.48 Å, where Mg had 1 S at 2.45 Å and 3 Se at 2.56 Å (of which 1 Se is now 3.05 Å away).", "With self-interaction taken out, the study in r²SCAN traps a hole 1.33 eV from the valence-band top, at a charge of 0. Methods can differ by half an eV or more on such a carrier, even on one structure.", "HSE06 often makes so wide a gap too narrow, by a few tenths of an eV or, in the widest, by over 2 eV, so levels may lie further from one edge or both than is given, and one just inside the true gap may be missed."]}, "run_times": {"this_property": ["Our DFT code, r²SCAN single point (12 atoms, 36 k-points): 11 s on 4 vCPUs (Intel Xeon Platinum 8488C).", "Our DFT code, r²SCAN single point (12 atoms, 135 k-points): 3 s on one H100 GPU.", "Our DFT code, r²SCAN single point with band energies, 3 runs (12 atoms): from 11 s (36 k-points, bands at 13 k-points) to 34 s (36 k-points, bands at 78 k-points) on 4 vCPUs, summing to 62 s.", "Our DFT code, HSE06 single point with band energies (12 atoms, 3×3×3 k-mesh, bands at 3 k-points): 65 s on 16 vCPUs (AMD EPYC).", "Our DFT code, r²SCAN DFPT Γ-point phonons, permittivity and Born charges with their ground state (12 atoms, 36 k-points, further k-points of its own for the field's response): 52 s on 16 vCPUs (AMD EPYC).", "pydefect, finite-size charge corrections, 29 runs: 2 to 4 s each on 4 vCPUs, summing to 71 s.", "Its runs, timed or not, include those on the perfect crystal, and the semilocal search for the defect's structures."]}}